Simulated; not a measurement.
{"formula": "IrSe2", "space_group": "Pnma", "property": "orbital make-up of the electronic states", "method": {"name": "r²SCAN, with Löwdin's projections of the states", "program": "our DFT code", "known_error": "In our tests on 61 crystals, our DFT code and VASP agreed within 0.05 eV on a centre and 1 point on a share nine times in ten, but another choice of orbitals often changes a share by 10 to 60% of itself, and typically moves a centre by 0.1 eV, or by 0.3 for an early metal's d and 0.7 for a metal's p."}, "notes": ["Our DFT code projects the states on free atoms' orbitals, made orthogonal by Löwdin's method, and our own script averages over energy, so counts and shares are approximate.", "A shell's centre is the mean energy of the middle 80% of its filled states, over all its element's atoms, and its marks are the means around their 10% and 90% points. Its count includes its share of the bonds, so a formally empty shell has one too.", "Energies are from the Fermi level, and states are counted down to −12 eV, or −17 for Se 4p. A shell may have gaps between its marks, so its centre is a mean and needn't be a level. Weight in a distant band can pull a mark far out, and the centre too.", "Densities of states are of both spins, and are converged to about 5%, except beside narrow peaks and in dips. Those at the Fermi level are averaged over about 0.1 eV, so beside a steep edge they take in its tail.", "The rest of the states lies in shells that aren't named, such as most elements' outer s, or in no orbital, as between the atoms. Most metals' empty p shells aren't projected on, so their neighbours' counts and shares take in part of that weight.", "These states are calculated without spin–orbit coupling, which would split Ir 5d and Se 4p.", "The remaining notes are on the crystal's structure and ground state.", "A crystal with this formula and space group has been made, but this one began from another, predicted structure, and needn't have the same arrangement of atoms."], "caution": "The crystal's structure or ground state is in some doubt; see the notes after the results.", "structure": {"cell": {"a": 12.444, "b": 3.746, "c": 5.115}, "sites": [["Ir", "4c", 0.1348, 0.25, 0.0278], ["Se", "4c", 0.3088, 0.25, 0.8066], ["Se", "4c", 0.4475, 0.25, 0.2707]], "relaxed_in": "r²SCAN", "starting_structure": "a calculated one from the Alexandria database"}, "values": {"filled_shells": {"Ir 5d": {"electrons_per_atom": 7.7, "centre_eV": -3.18, "lower_mark_eV": -5.8, "upper_mark_eV": -1.2}, "Se 4p": {"electrons_per_atom": 4.2, "centre_eV": -4.12, "lower_mark_eV": -6.6, "upper_mark_eV": -1.1}}, "states_at_the_fermi_level_per_eV_per_atom": 0.25, "mean_states_per_eV_per_atom_in_ranges_from_the_fermi_level": {"−1.5 to 0 eV": 0.55, "−0.3 to 0 eV": 0.33, "0 to 0.3 eV": 0.28, "0 to 1.5 eV": 0.26}, "shares_at_the_fermi_level_percent": {"Se 4p": 59, "Ir 5d": 35, "the rest": 7}, "states_at_the_fermi_level_per_eV_per_atom_of_its_element": {"Ir 5d": 0.26, "Se 4p": 0.22}}, "ground_state": {"method": "r²SCAN", "program": "our DFT code", "energy_above_hull_meV_per_atom": 33, "magnetic_order": "none"}, "notes_on_the_results": {"notes": ["Within 1.5 eV of the Fermi level the density of states, per eV and atom and averaged over about 0.1 eV, is highest (0.85) at −1.35 eV. Within 1.5 eV of the Fermi level it is lowest (0.10) at +1.25 eV.", "The remaining notes are on the crystal's structure and ground state.", "The crystal lies 33 meV per atom above another structure of this formula, a measured one (COD 9009096) in space group Pnma too but with its atoms arranged differently."]}, "run_times": {"this_property": ["Our DFT code, r²SCAN single point with density of states (12 atoms, 210 k-points, 1,404-point k-mesh for the density of states): 37 s on 16 vCPUs (AMD EPYC)."]}}